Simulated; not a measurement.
{"title": "an adsorbed AlCl taking Cl from the terrace, and leaving as AlCl₂, on NiAl(110) with 1 Cl on the cell's terrace", "sort": "a metal adatom's uptake of a ligand, and its desorption", "process": "chemical etching, by neutral molecules or atoms in a vacuum, with no ions, light or solvent", "equation": "*AlCl + *Cl → AlCl₂(g)", "notation": "A star marks an atom or group that is bound to the metal, and (g) one molecule in the gas. The adatom is written with every ligand that touches it, whether or not that also touches the terrace.", "surface": "NiAl(110), with one Al adatom as *AlCl, and 1 further Cl on the terrace in each cell (1.1 per nm²). A learned potential relaxed 240 arrangements, and DFT 3 of the lowest that have just those ligands on the adatom, a further Cl near it and a whole terrace. The lowest that kept those ligands and the terrace in DFT is used, and another form may be lower.", "series": [{"series": "A metal's adatom takes a ligand from the terrace and desorbs (the element that it takes: Cl; the atoms of that element that it already has: 1; its other ligands, which are O atoms: 0; the atoms of that element on the cell's terrace: 1)", "what_changes": "the metal and its face", "here": "Al on NiAl(110)"}, {"series": "A metal's adatom takes a ligand from the terrace and desorbs (the metal and its face: Al on NiAl(110); the atoms of that element that it already has: 1; its other ligands, which are O atoms: 0; the atoms of that element on the cell's terrace: 1)", "what_changes": "the element that it takes", "here": "Cl"}, {"series": "A metal's adatom takes a ligand from the terrace and desorbs (the metal and its face: Al on NiAl(110); the element that it takes: Cl; its other ligands, which are O atoms: 0; the atoms of that element on the cell's terrace: 1)", "what_changes": "the atoms of that element that it already has", "here": 1}, {"series": "A metal's adatom takes a ligand from the terrace and desorbs (the metal and its face: Al on NiAl(110); the element that it takes: Cl; the atoms of that element that it already has: 1; its other ligands, which are O atoms: 0)", "what_changes": "the atoms of that element on the cell's terrace", "here": 1}], "method": {"slab": "The slab was cut from the bulk crystal, with 4 atomic layers. The lowest 2 are held at the bulk's places. For this record DFT relaxed all but the 32 held atoms of the slab's 67 (Al₃₃Ni₃₂Cl₂), in a periodic cell of 11.43 by 9.90 Å at 125° (0.92 nm²) that is 22.5 Å high.", "dft": "Plane-wave PAW DFT in our DFT code, with a cutoff of 510 eV (around which the plane waves fade out), a 3×3 mesh of k-points centred on Γ, Gaussian smearing of 0.2 eV and a dipole correction. Each gas is one molecule in a box, at the same cutoff. Structures were converged on r²SCAN+rVV10's own forces, to 0.03 eV/Å unless a doubt says otherwise, by our optimiser, in which a learned potential only chooses the next point. Each energy is then a single point with a search for lower electronic states, magnetic ones included. The values in rev-vdW-DF2 and RPBE are such single points on r²SCAN+rVV10's structures, and not those methods' own minima or saddles. RPBE has no dispersion term, so can put a state that dispersion binds, as it does a large adsorbed molecule, far too high. VASP 6.6.1 repeated r²SCAN+rVV10's single points, with its own PAW datasets and a cutoff of 600 eV.", "search": "Paths were searched with the potential PET-MAD (PET-MAD-S 1.6, learned from r²SCAN without spin), with D3(BJ) added. From 2 choices of reacting atoms it relaxed 95 poses with the bonds half made, tried to climb from 1 of them to saddles, and drove the bonds from 10 other starts, and found 11 paths, repeats included. The choices were of these sorts: with Cl pulled along the terrace; with Cl pulled off the terrace. 5 of the lowest paths were then tried in DFT. The record gives the lowest, preferring those without side reactions. Each saddle has a negative curvature in DFT, and was followed down on both sides. A lower path, or another reaction altogether, may exist. Beside those counts, a second search from 21 new starts, with another learned potential, offered DFT two further paths. The path that is given came from it. The path leaves out a move of over 1 Å on the terrace. So a learned potential tried 188 hops, turns and uptakes, in search of a whole route, with any minima that the terrace's symmetry or an exchange of like atoms relates taken as one. DFT sized 1 route, by a few steps of relaxation at new minima, and across the proposed modes of new saddles.", "zero_point_terms": "They are harmonic, from the vibrations of 10 atoms at and around the reacting bonds, with all the others held.", "warnings": "The optimiser's points go through the program's interface for dynamics, which can warn of a trajectory's energy whenever the search jumps to an unrelated structure. A real change of electronic state at a given structure shows against its single point, and is then listed as a doubt."}, "known_errors": ["This sort of step hasn't been checked against measurements. In a related check of 14 measured bonds of H, O, Cl and I atoms to metals, r²SCAN+rVV10 overbound by a mean 12% (28% in the four with a halogen), where RPBE erred by 5%.", "In 25 such steps whose site and path were searched again, from other seeds and harder, the barrier moved by a mean 0.09 eV (16%). It fell by 0.1 to 0.2 eV in four, and rose by 0.1 to 0.5 eV in six. ", "Energies are electronic ones, extrapolated to no smearing, with no zero-point, thermal or entropy terms and no spin–orbit coupling. They hold for this slab and coverage, and the slab's size wasn't varied for this case.", "The adatom stands for one that a step edge, an ion or earlier etching has supplied, and the cost of making it isn't included. Real metals often etch through a thicker reacted layer, or as dimers and trimers, which weren't calculated."], "doubts": ["The leaving molecule has an open shell, for which semilocal DFT without spin–orbit coupling is less sure. That bears only on the energies to the gas."], "reacting_bonds": {"mechanism_searched": "The adatom binds one more Cl, which may also stay bound to the terrace. The path ends at the adsorbed AlCl₂, if that has a minimum, and the desorption is then given only as an energy.", "bonds_to_form": ["Al65–Cl67"], "bonds_free_to_break_or_stay": ["Al57–Cl67", "Ni54–Cl67", "Ni52–Cl67"]}, "outcome": "One saddle was found on the path. The step's largest rise is from the path's end to the products apart. The barrier counts from before a move of 2.9 Å to the path's start, whose own saddle wasn't located. At the path's end the new ligand is on 1 terrace atom.", "values": [{"quantity": "barrier", "definition": "The energy of the saddle less that of the surface before the step. The path itself starts 0.06 eV above the latter, and no saddle between those two was converged.", "eV": {"r²SCAN+rVV10": 0.13, "rev-vdW-DF2": 0.06, "RPBE": 0.02, "r²SCAN+rVV10 in VASP": 0.14}, "agreement": "The slab's 2 methods with dispersion span 0.07 eV, or 54% of r²SCAN+rVV10's value.", "zero_point_term_to_add_eV": {"r²SCAN+rVV10": -0.01}}, {"quantity": "reverse barrier", "definition": "The energy of the saddle less that of the path's end.", "eV": {"r²SCAN+rVV10": 0.47, "rev-vdW-DF2": 0.49, "RPBE": 0.57, "r²SCAN+rVV10 in VASP": 0.47}, "agreement": "The slab's 2 methods with dispersion span 0.02 eV, or 4% of r²SCAN+rVV10's value.", "zero_point_term_to_add_eV": {"r²SCAN+rVV10": -0.01}}, {"quantity": "largest rise", "definition": "Each method's own largest rise from one state to a later one, between the reactants and the products, among the states that it calculated. In r²SCAN+rVV10 it's from the path's end to the products apart.", "eV": {"r²SCAN+rVV10": 3.19, "rev-vdW-DF2": 2.93, "RPBE": 2.25, "r²SCAN+rVV10 in VASP": 3.21}, "agreement": "The slab's 2 methods with dispersion span 0.26 eV, or 8% of r²SCAN+rVV10's value.", "zero_point_term_to_add_eV": {"r²SCAN+rVV10": -0.04}}, {"quantity": "reaction energy", "definition": "The energy of the products apart less that of the surface before the step. It's negative where the step releases energy. The surface after was relaxed from this path's end, and may not be in its lowest form.", "eV": {"r²SCAN+rVV10": 2.86, "rev-vdW-DF2": 2.5, "RPBE": 1.7, "r²SCAN+rVV10 in VASP": 2.88}, "agreement": "The slab's 2 methods with dispersion agree on the sign, and span 0.36 eV, or 13% of r²SCAN+rVV10's value. RPBE, without dispersion, has the same sign as r²SCAN+rVV10.", "zero_point_term_to_add_eV": {"r²SCAN+rVV10": -0.04}}, {"quantity": "reaction energy before anything leaves", "definition": "The energy of the path's end less that of the surface before the step. The path's end may not be the adsorbed product's lowest form.", "eV": {"r²SCAN+rVV10": -0.33, "rev-vdW-DF2": -0.43, "RPBE": -0.55, "r²SCAN+rVV10 in VASP": -0.34}, "agreement": "The slab's 2 methods with dispersion agree on the sign, and span 0.10 eV, or 30% of r²SCAN+rVV10's value. RPBE, without dispersion, has the same sign as r²SCAN+rVV10.", "zero_point_term_to_add_eV": {"r²SCAN+rVV10": 0.0}}, {"quantity": "desorption energy of what leaves", "definition": "The energy of the products apart less that of the path's end. It includes the surface's relaxation afterwards, and no barrier to it was searched for. The path's end may not be the adsorbed product's lowest form.", "eV": {"r²SCAN+rVV10": 3.19, "rev-vdW-DF2": 2.93, "RPBE": 2.25, "r²SCAN+rVV10 in VASP": 3.21}, "agreement": "The slab's 2 methods with dispersion agree on the sign, and span 0.26 eV, or 8% of r²SCAN+rVV10's value. RPBE, without dispersion, has the same sign as r²SCAN+rVV10.", "zero_point_term_to_add_eV": {"r²SCAN+rVV10": -0.04}}], "rate_constants": {"about": "log₁₀ of rates in s⁻¹ over one saddle at one site, by harmonic transition-state theory. Each takes its method's energies, and r²SCAN+rVV10's quantum vibrations of the atoms that the zero-point terms cover, with those under 50 cm⁻¹ raised to that. The spread is that of the methods with dispersion. It isn't the whole error, since tunnelling, other paths, anharmonic motion and the other atoms' entropy are left out. None is given where a barrier is too low for the theory, or from a molecule that the method binds by under 3kT. They haven't been checked against measurements, and aren't rates of growth or etching.", "tables": [{"of": "From the surface before the step over the saddle. The products lie above this saddle, so the whole step can be far slower.", "rates": [{"celsius": 25, "log10_per_second": {"r²SCAN+rVV10": 10.4, "rev-vdW-DF2": 11.7, "RPBE": null}, "spread_in_decades": 1.3}, {"celsius": 250, "log10_per_second": {"r²SCAN+rVV10": 11.3, "rev-vdW-DF2": 12.1, "RPBE": null}, "spread_in_decades": 0.8}, {"celsius": 600, "log10_per_second": {"r²SCAN+rVV10": 11.8, "rev-vdW-DF2": 12.3, "RPBE": null}, "spread_in_decades": 0.5}]}, {"of": "Backwards from the path's end over the saddle.", "rates": [{"celsius": 25, "log10_per_second": {"r²SCAN+rVV10": 4.7, "rev-vdW-DF2": 4.4, "RPBE": 3.0}, "spread_in_decades": 0.3}, {"celsius": 250, "log10_per_second": {"r²SCAN+rVV10": 8.1, "rev-vdW-DF2": 8.0, "RPBE": 7.2}, "spread_in_decades": 0.1}, {"celsius": 600, "log10_per_second": {"r²SCAN+rVV10": 9.9, "rev-vdW-DF2": 9.8, "RPBE": 9.3}, "spread_in_decades": 0.1}]}]}, "notes": ["A separate search found no form of the adsorbed product that lies more than 0.05 eV below the path's end in r²SCAN+rVV10."], "states": {"about": "All of these are r²SCAN+rVV10's, unless a key names another method. An atom's number is its place in the cell, and a bonded neighbour is any atom within about 1.3 times the sum of the covalent radii, which at a saddle can be a mere contact. Energies count from the surface before the step, with any arriving gas far away. An imaginary wavenumber is from DFT's curvature along a direction that the optimiser's model gave, so its size is a lower limit. Atoms' moments are Hirshfeld's. Where a molecule has no bound empty level, its LUMO is a state of its box. A d band's centre is taken from 10 eV below the Fermi level to 5 eV above. The dipole is the whole cell's, and is positive where its positive end is on top.", "in_order": [{"state": "the surface before the step", "is": "a minimum", "energy_eV": 0.0, "lengths_Å": {"Al65–Cl67": 4.45, "Al57–Cl67": 2.31, "Ni54–Cl67": 2.43, "Ni52–Cl67": 2.45}, "bonded_neighbours_Å": {"Ni52": "Al42 2.41, Al44 2.41, Al58 2.46, Al63 2.49, Al60 2.50, Al57 2.62, Cl67 2.45, Ni37 2.76", "Ni54": "Al44 2.40, Al46 2.40, Al62 2.43, Al59 2.53, Al60 2.53, Al57 2.58, Cl67 2.43, Ni38 2.78", "Al57": "Cl67 2.31, Ni49 2.41, Ni51 2.41, Ni36 2.51, Ni38 2.53, Ni54 2.58, Ni52 2.62, Al41 2.84, Al63 2.90, Al59 2.91, Al44 3.01", "Al65": "Cl66 2.09, Ni49 2.32, Ni55 2.34, Al63 2.77, Al62 2.77", "Cl67": "Al57 2.31, Ni54 2.43, Ni52 2.45"}, "bader_charges_e": {"Ni52": -1.45, "Ni54": -1.46, "Al57": 1.84, "Al65": 1.67, "Cl67": -0.72}, "work_function_eV": 5.09, "d_band_centres_from_the_fermi_level_eV": {"Ni52": -1.86, "Ni54": -1.85}, "dipole_e_Å": -0.02}, {"state": "the path's start", "is": "a minimum", "energy_eV": 0.06, "lengths_Å": {"Al65–Cl67": 3.58, "Al57–Cl67": 3.69, "Ni54–Cl67": 4.72, "Ni52–Cl67": 2.44}, "other_bonds_since_the_reactants": "Ni50–Cl67 and Al63–Cl67 formed"}, {"state": "the saddle", "is": "a saddle", "energy_eV": 0.13, "lengths_Å": {"Al65–Cl67": 2.92, "Al57–Cl67": 3.26, "Ni54–Cl67": 4.48, "Ni52–Cl67": 2.58}, "angles_deg": {"Al57–Cl67–Al65": 77, "Ni54–Cl67–Al65": 109, "Ni52–Cl67–Al65": 114}, "imaginary_wavenumber_per_cm": 97, "bonded_neighbours_Å": {"Ni52": "Al44 2.39, Al42 2.44, Al60 2.46, Al63 2.49, Al57 2.52, Al58 2.52, Cl67 2.58", "Ni54": "Al44 2.38, Al46 2.38, Al62 2.43, Al59 2.47, Al57 2.47, Al60 2.51, Ni38 2.77", "Al57": "Ni51 2.43, Ni54 2.47, Ni36 2.50, Ni49 2.51, Ni52 2.52, Ni38 2.52, Al59 2.82, Al41 2.85, Al44 2.91, Al63 2.94", "Al65": "Cl66 2.08, Ni49 2.33, Ni55 2.38, Al63 2.73, Al62 2.82", "Cl67": "Al63 2.32, Ni52 2.58"}, "bader_charges_e": {"Ni52": -1.49, "Ni54": -1.86, "Al57": 1.59, "Al65": 1.81, "Cl67": -0.78}, "work_function_eV": 5.21, "dipole_e_Å": -0.09, "other_bonds_since_the_reactants": "Al63–Cl67 formed"}, {"state": "the path's end", "is": "a minimum", "energy_eV": -0.33, "lengths_Å": {"Al65–Cl67": 2.2, "Al57–Cl67": 3.91, "Ni54–Cl67": 5.52, "Ni52–Cl67": 3.84}, "bonded_neighbours_Å": {"Ni52": "Al44 2.36, Al42 2.38, Al63 2.45, Al60 2.46, Al58 2.48, Al57 2.49, Ni37 2.77, Ni36 2.78", "Ni54": "Al44 2.37, Al46 2.39, Al62 2.44, Al57 2.47, Al59 2.48, Al60 2.49, Ni38 2.77", "Al57": "Ni54 2.47, Ni51 2.47, Ni52 2.49, Ni49 2.51, Ni36 2.53, Ni38 2.55, Al63 2.85, Al59 2.86, Al41 2.89, Al44 2.94", "Al65": "Cl66 2.11, Cl67 2.20, Ni49 2.42, Ni55 2.43, Al63 2.79, Al62 2.83", "Cl67": "Al65 2.20, Al63 2.61"}, "bader_charges_e": {"Ni52": -1.86, "Ni54": -1.83, "Al57": 1.53, "Al65": 2.05, "Cl67": -0.86}, "work_function_eV": 5.28, "dipole_e_Å": -0.13, "other_bonds_since_the_reactants": "Al63–Cl67 formed"}, {"state": "the surface after the step", "is": "a minimum", "bonded_neighbours_Å": {"Ni52": "Al44 2.38, Al42 2.38, Al60 2.48, Al57 2.48, Al63 2.48, Al58 2.48", "Ni54": "Al44 2.38, Al46 2.38, Al57 2.48, Al60 2.48, Al59 2.48, Al62 2.48", "Al57": "Ni54 2.48, Ni51 2.48, Ni52 2.48, Ni49 2.48, Ni38 2.56, Ni36 2.56, Al63 2.86, Al59 2.86, Al41 2.91, Al44 2.91"}, "bader_charges_e": {"Ni52": -1.81, "Ni54": -1.81, "Al57": 1.51}, "work_function_eV": 4.87, "dipole_e_Å": 0.08}, {"state": "the leaving gas", "is": "a molecule of AlCl₂", "lengths_Å": {"Al65–Cl67": 2.1}, "bonded_neighbours_Å": {"Al65": "Cl67 2.10, Cl66 2.10", "Cl67": "Al65 2.10"}, "bader_charges_e": {"Al65": 1.65, "Cl67": -0.82}, "moments_muB": {"molecule": 1.0, "Al65": 0.79}, "homo_lumo_gap_eV": {"r²SCAN+rVV10": 2.35}}]}, "structures": {"about": "Positions in Å of the reacting groups and the atoms that hold them, with the vacuum along +z. The minima and saddles are r²SCAN+rVV10's. The slab is periodic in its plane, so two bonded atoms may be printed a cell apart.", "the path's start": "Ni49 2.84 4.03 12.01; Ni50 -0.03 8.12 11.97; Ni52 2.88 8.12 11.98; Ni54 0.00 -0.04 11.94; Ni55 0.02 4.03 12.01; Al57 4.31 6.03 12.11; Al62 1.43 1.92 12.08; Al63 1.43 6.04 12.05; Al65 1.43 3.96 13.88; Cl66 1.43 4.01 15.96; Cl67 1.43 7.54 13.85", "the saddle": "Ni49 2.83 4.00 11.96; Ni50 -0.11 8.10 11.89; Ni52 2.91 8.07 12.01; Ni54 0.01 -0.05 11.94; Ni55 0.07 4.02 12.02; Al57 4.33 6.00 12.09; Al62 1.43 1.92 12.09; Al63 1.39 6.10 12.07; Al65 1.53 4.08 13.89; Cl66 1.51 3.74 15.95; Cl67 1.99 6.95 14.15", "the path's end": "Ni49 2.78 4.03 11.98; Ni50 -0.04 8.11 11.92; Ni52 2.90 8.10 11.92; Ni54 -0.02 -0.03 11.92; Ni55 0.08 4.03 11.98; Al57 4.28 6.04 12.13; Al62 1.43 1.93 12.08; Al63 1.43 6.16 12.21; Al65 1.43 4.02 13.99; Cl66 1.42 2.58 15.53; Cl67 1.43 6.06 14.82"}, "run_times": ["search for an adatom's site with the learned potential PET-MAD and D3(BJ), 2 runs (67 atoms): 354 to 440 s each on 16 vCPUs (AMD EPYC).", "r²SCAN+rVV10 relaxation in our DFT code, with the learned potential PET-MAD choosing the steps, 7 runs (64 to 67 atoms): 65 to 450 s each on 16 vCPUs (AMD EPYC, Intel Xeon).", "r²SCAN+rVV10 single point in our DFT code, with a search for lower electronic states, 10 runs (64 to 67 atoms): 402 to 1,306 s each on 16 vCPUs (AMD EPYC, Intel Xeon).", "r²SCAN+rVV10 relaxations of a molecule in our DFT code, from several shapes and spins (3 atoms): 204 s on 8 vCPUs (AMD EPYC).", "search for the step's paths with the learned potential PET-MAD and D3(BJ) (67 atoms): 896 s on 16 vCPUs (AMD EPYC).", "starts for a second search with the learned potential PET-MAD and D3(BJ) (67 atoms): 342 s on 8 vCPUs (AMD EPYC).", "searches for saddles and their ends with a learned potential, and not DFT, 6 runs (67 atoms): 17 to 42 s each on one shared H100.", "single points on a second search's paths with the learned potential PET-MAD and D3(BJ) (67 atoms): 46 s on 4 vCPUs (AMD EPYC).", "r²SCAN+rVV10 search for saddles and their ends in our DFT code, with the learned potential PET-MAD choosing the steps (67 atoms): 899 s on 16 vCPUs (AMD EPYC).", "r²SCAN+rVV10 relaxation of a molecule in our DFT code, with the learned potential PET-MAD choosing the steps, 2 runs (3 atoms): 32 to 54 s each on 8 vCPUs (AMD EPYC, Intel Xeon).", "r²SCAN+rVV10 single point of a molecule in our DFT code, with a search for lower electronic states, 2 runs (3 atoms): 33 to 34 s each on 8 vCPUs (AMD EPYC, Intel Xeon).", "rev-vdW-DF2 single point of a molecule in our DFT code, with a search for lower electronic states (3 atoms): 33 s on 8 vCPUs (AMD EPYC).", "RPBE single point of a molecule in our DFT code, with a search for lower electronic states (3 atoms): 14 s on 8 vCPUs (AMD EPYC).", "rev-vdW-DF2 single point in our DFT code, with a search for lower electronic states, 2 runs (67 atoms): 159 to 266 s each on 16 vCPUs (AMD EPYC).", "RPBE single point in our DFT code, with a search for lower electronic states, 2 runs (67 atoms): 188 to 195 s each on 16 vCPUs (AMD EPYC).", "rev-vdW-DF2 single points on 3 structures in our DFT code, with a search for lower electronic states (67 atoms): 416 s on 16 vCPUs (AMD EPYC).", "RPBE single points on 3 structures in our DFT code, with a search for lower electronic states (67 atoms): 513 s on 16 vCPUs (Intel Xeon).", "r²SCAN+rVV10 force constants by finite differences in our DFT code, 4 runs (64 to 67 atoms): 654 to 1,207 s each on 16 vCPUs (AMD EPYC).", "r²SCAN+rVV10 force constants by finite differences in our DFT code (3 atoms): 135 s on 8 vCPUs (AMD EPYC).", "relaxations with a learned potential, and not DFT (67 atoms): 1 s on one shared H100.", "r²SCAN+rVV10 rough relaxation of a proposed saddle across its mode in our DFT code, with the learned potential PET-MAD choosing the steps (67 atoms): 72 s on 16 vCPUs (Intel Xeon 6975P-C)."]}